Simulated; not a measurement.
{"formula": "Rb3HSe2O8", "space_group": "C2/c", "property": "Seebeck coefficient against doping and temperature", "of": {"carriers": "holes"}, "method": {"name": "Boltzmann equation at a constant relaxation time, on r²SCAN's bands with spin–orbit coupling", "program": "The DFT code and BoltzTraP2 26.3.1", "known_error": "In our only tests with gaps over 1 eV in r²SCAN, on three oxides and TiCoSb, whose gaps reach 2.2 eV, it fell short of all 14 measured coefficients, typically by a third. Our checks add no k-points between the lines that a note describes, so a value can occasionally be off by several times what they show, above all where many bands cross near an edge, as in a supercell."}, "notes": ["Each mass is that of one parabolic band with as many holes and the same conductivity or Seebeck coefficient.", "The values without an axis are for grains of all orientations side by side. In so low a symmetry the axes are the conductivity's principal ones, which are found anew at each doping and temperature.", "While one sign of carrier conducts, the coefficient depends on how the relaxation time changes with energy, and not on its length. The second set of values has scattering in proportion to the density of states, which in doped crystals missed measurements by more, nearly always falling short, and sometimes had the wrong sign.", "Doping only moves the Fermi level in the static crystal's bands, which is crude at 10²¹ per cm³. Phonon drag and polarons are left out, and whether the crystal can be so doped or so heated isn't calculated.", "The remaining notes are on the crystal's structure and ground state.", "The gap in r²SCAN is typically 20 to 30% too narrow, by our tests."], "caution": "Some of these results are doubtful; see the notes after them.", "values": {"net_doping_per_cm3": [1e+18, 1e+19, 1e+20, 1e+21], "seebeck_coefficient_microvolt_per_K": {"300 K": [730, 531, 334, 152], "600 K": [822, 624, 426, 231], "900 K": [865, 666, 468, 271]}, "seebeck_coefficient_with_scattering_by_density_of_states_microvolt_per_K": {"300 K": [677, 479, 280, 84], "600 K": [768, 570, 372, 176], "900 K": [824, 626, 428, 232]}, "seebeck_coefficient_by_axis_microvolt_per_K": {"best conducting": {"300 K": [723, 525, 327, 142], "600 K": [815, 616, 418, 224], "900 K": [857, 659, 460, 263]}, "second": {"300 K": [721, 523, 326, 145], "600 K": [812, 613, 415, 220], "900 K": [853, 654, 456, 258]}, "third": {"300 K": [874, 676, 475, 261], "600 K": [894, 696, 497, 296], "900 K": [920, 722, 523, 324]}}, "conductivity_over_relaxation_time_1e18_per_ohm_m_s": {"300 K": [0.003, 0.03, 0.29, 2.3], "600 K": [0.0014, 0.014, 0.14, 1.2], "900 K": [0.00089, 0.0089, 0.088, 0.83]}, "conductivity_over_relaxation_time_by_axis_1e18_per_ohm_m_s": {"best conducting": {"300 K": [0.0047, 0.047, 0.46, 3.5], "600 K": [0.002, 0.02, 0.2, 1.8], "900 K": [0.0013, 0.013, 0.12, 1.2]}, "second": {"300 K": [0.0039, 0.039, 0.38, 2.9], "600 K": [0.0017, 0.017, 0.17, 1.5], "900 K": [0.001, 0.01, 0.1, 0.94]}, "third": {"300 K": [0.00044, 0.0044, 0.045, 0.53], "600 K": [0.00045, 0.0045, 0.045, 0.45], "900 K": [0.00039, 0.0039, 0.039, 0.38]}}, "fermi_level_below_the_valence_band_top_eV": {"300 K": [-0.17, -0.11, -0.05, 0.02], "600 K": [-0.41, -0.29, -0.17, -0.05], "900 K": [-0.66, -0.49, -0.31, -0.12]}, "conductivity_mass_in_electron_masses": {"300 K": [9.3, 9.3, 9.6, 12], "600 K": [20, 20, 21, 23], "900 K": [32, 32, 32, 34]}, "seebeck_mass_in_electron_masses": {"300 K": [6.2, 6.2, 6.2, 6.2], "600 K": [6.4, 6.4, 6.4, 6.3], "900 K": [5.9, 5.9, 5.9, 5.8]}, "highest_power_factor_over_relaxation_time_1e10_W_per_m_K2_s": {"300 K": 5.5, "600 K": 6.6, "900 K": 6.1}, "doping_at_that_power_factor_per_cm3": {"300 K": 7e+20, "600 K": 1e+21, "900 K": 1e+21}, "seebeck_coefficient_at_that_power_factor_microvolt_per_K": {"300 K": 180, "600 K": 231, "900 K": 271}, "gap_of_these_bands_eV": 4.71}, "structure": {"cell": {"a": 15.453, "b": 6.104, "c": 10.458, "beta": 102.92}, "sites": [["Rb", "4e", 0, 0.2437, 0.25], ["Rb", "8f", 0.1931, 0.269, 0.6521], ["H", "4a", 0, 0, 0], ["Se", "8f", 0.1168, 0.2232, 0.9637], ["O", "8f", 0.0059, 0.1706, 0.9429], ["O", "8f", 0.1275, 0.4519, 0.8883], ["O", "8f", 0.1555, 0.2396, 0.1225], ["O", "8f", 0.1578, 0.0129, 0.9004]], "relaxed_in": "r²SCAN", "starting_structure": "a calculated one from the Materials Project"}, "ground_state": {"method": "r²SCAN", "program": "dft", "energy_above_hull_meV_per_atom": 0, "magnetic_order": "none"}, "notes_on_the_results": {"notes": ["The holes are so heavy that they may hop rather than move in bands, which the calculation assumes.", "The bands have a gap of 4.71 eV, against a gap of 4.71 eV without spin–orbit coupling.", "Within 0.3 eV of their top, the valence bands have maxima at Γ (one valley), at the zone-boundary point k = (1, 0, 0) (one valley, 0.06 eV lower), at Γ (one valley, 0.08 eV lower), at Γ (one valley, 0.11 eV lower) and further off at other points. Here k is in the reciprocal axes of the conventional cell. Valleys with a barrier of under 15 meV between them count as one. Where two bands cross, the interpolation can make the crossing look like a valley.", "The sums count the calculated bands' states within 1.2 eV of the band edges, with BoltzTraP2's limit on the Fermi function's argument (fd._FD_XMAX) set to 60. For the second set, our script finds the mean squared velocity at each energy in bins of 0.005 meV, on up to eight randomly shifted k-meshes.", "BoltzTraP2 interpolated the bands from 769 k-points that symmetry leaves distinct, and misses further points near the edges by about 1 meV. The crystal's lattice planes lie up to 10.2 Å apart, so each k-point near a band edge was put on a line of 16 across the zone, at right angles to those planes. As a check, the sums were repeated with lines of half as many, and with a Fourier series that is smoother from one line to the next, each time with other random shifts. That changes the given tables of Seebeck coefficients and conductivities by 2% or less, with a coefficient's size taken as at least 86 μV/K and at most 500.", "The highest power factor is sought among the dopings of 10¹⁷ to 10²¹ per cm³ that give the coefficient the carriers' own sign, and leave the Fermi level within 0.5 eV of the gap. At 600 and 900 K it is still rising at one of those limits."]}, "run_times": {"this_property": ["r²SCAN+SOC single point with band energies, 2 runs (28 atoms, 24 k-points): 50 s (bands at 31 k-points) and 66 s (bands at 60 k-points) on 16 vCPUs (Intel Xeon).", "r²SCAN+SOC single point with band energies, 4 runs (28 atoms, 24 k-points, bands at 178 k-points): 1.8 to 6.5 min each on 16 vCPUs (Intel Xeon), summing to 18 min.", "BoltzTraP2, band interpolation and Boltzmann transport, 3 runs (28 atoms, 22 bands): from 16 s (389 irreducible k-points) to 24 s (769 irreducible k-points) on 4 vCPUs (AMD EPYC), summing to 61 s.", "BoltzTraP2, band interpolation and search for valleys (28 atoms, 22 bands, 63 irreducible k-points): 3 s on 4 vCPUs (AMD EPYC).", "Together these used 5.3 vCPU-hours."]}}